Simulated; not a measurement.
{"formula": "Ba3Ca13", "space_group": "Amm2", "property": "orbital make-up of the electronic states", "method": {"name": "r²SCAN, with Löwdin's projections of the states", "program": "our DFT code", "known_error": "In our tests on 61 crystals, our DFT code and VASP agreed within 0.05 eV on a centre and 1 point on a share nine times in ten, but another choice of orbitals often changes a share by 10 to 60% of itself, and typically moves a centre by 0.1 eV, or by 0.3 for an early metal's d and 0.7 for a metal's p."}, "notes": ["Our DFT code projects the states on free atoms' orbitals, made orthogonal by Löwdin's method, and our own script averages over energy, so counts and shares are approximate."], "caution": "Some of these results are doubtful; see the notes after them.", "structure": {"cell": {"a": 10.757, "b": 11.811, "c": 11.837}, "sites": [["Ba", "2a", 0, 0, 0], ["Ba", "4c", 0.2575, 0, 0.2538], ["Ca", "2a", 0, 0, 0.5061], ["Ca", "2b", 0.5, 0, 0.5093], ["Ca", "2b", 0.5, 0, 0.9917], ["Ca", "4c", 0.2529, 0, 0.7468], ["Ca", "4d", 0, 0.244, 0.7501], ["Ca", "4e", 0.5, 0.241, 0.7513], ["Ca", "8f", 0.2566, 0.2457, 0.5017]], "relaxed_in": "r²SCAN", "starting_structure": "a calculated one from the Alexandria database"}, "values": {"filled_shells": null, "shares_at_the_fermi_level_percent": null}, "ground_state": {"method": "r²SCAN", "program": "our DFT code", "energy_above_hull_meV_per_atom": 24, "magnetic_order": "ferromagnetic", "kind_of_order_is_decided_in_this_method": false}, "notes_on_the_results": {"notes": ["A run for this analysis departs from the ground state's: a moment differs by 0.58 μB. So one of the two isn't converged, or they are in different states. For that reason its figures, which follow, don't count as the crystal's values. Filled states per atom, of the shells that this analysis covers, with their centre, and in brackets their mean energies around the 10% and the 90% mark: Ba 5p, 6.0 electrons at −14.39 eV (−14.56 to −14.29). Energies are from the Fermi level, and states are counted down to −17 eV. A shell may have gaps between its marks, and a little weight in a distant band can pull either one far out.", "A run for this analysis departs from the ground state's: a moment differs by 0.58 μB. So one of the two isn't converged, or they are in different states. For that reason its figures, which follow, don't count as the crystal's values. States at the Fermi level, per eV and per atom of each element: Ba 5d 1.115 and Ca 3d 0.601. So the states there are 22% Ba 5d, 51% Ca 3d and 27% in other orbitals. The d shells of Ba and Ca are wide enough to take in part of their neighbours' states, so their shares can be too high. All the states, of both spins, per eV and atom: 0.961 at the Fermi level. Below it they average 1.140 over 0.3 eV and 0.843 over 1.5 eV, and above it 1.168 and 1.684. Within 1.5 eV of the Fermi level, and averaged over about 0.1 eV, that density is highest (2.12) at +1.10 eV. It is lowest (0.59) at the lower end of that range.", "The remaining notes are on the crystal's structure and ground state.", "The magnetic order is undecided, since no order with opposed spins was tried. DFT often gives a metal weak moments that the real one lacks, so this one's may not be real."]}, "run_times": {"this_property": ["Our DFT code, r²SCAN single point with density of states, 8 runs (16 atoms, 384-point k-mesh for the density of states, spin-polarised): from 7.6 min (100 k-points) to 12 min (245 k-points) on 16 vCPUs (AMD EPYC), summing to 80 min.", "Of these, the runs added for the analysis of the shells (methods run: r²SCAN) used 11 vCPU-hours.", "Of these, the runs added for the analysis of the Fermi level (methods run: r²SCAN) used 10 vCPU-hours.", "A calculation may also rest on runs that weren't added for it."]}}